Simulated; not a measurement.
{"formula": "NbSnBi", "space_group": "Fddd", "property": "orbital make-up of the electronic states", "method": {"name": "r²SCAN, with Löwdin's projections of the states", "program": "our DFT code", "known_error": "In our tests on 61 crystals, our DFT code and VASP agreed within 0.05 eV on a centre and 1 point on a share nine times in ten, but another choice of orbitals often changes a share by 10 to 60% of itself, and typically moves a centre by 0.1 eV, or by 0.3 for an early metal's d and 0.7 for a metal's p."}, "notes": ["Our DFT code projects the states on free atoms' orbitals, made orthogonal by Löwdin's method, and our own script averages over energy, so counts and shares are approximate.", "A shell's centre is the mean energy of the middle 80% of its filled states, over all its element's atoms, and its marks are the means around their 10% and 90% points. Its count includes its share of the bonds, so a formally empty shell has one too.", "Energies are from the Fermi level, and states are counted down to −17 eV. A shell may have gaps between its marks, so its centre is a mean and needn't be a level. Weight in a distant band can pull a mark far out, and the centre too.", "Densities of states are of both spins, and are converged to about 5%, except beside narrow peaks and in dips. Those at the Fermi level are averaged over about 0.1 eV, so beside a steep edge they take in its tail.", "The rest of the states lies in shells that aren't named, such as most elements' outer s, or in no orbital, as between the atoms. Most metals' empty p shells aren't projected on, so their neighbours' counts and shares take in part of that weight.", "These states are calculated without spin–orbit coupling, which would split Bi 6p and Sn 5p."], "structure": {"origin_choice": 2, "cell": {"a": 5.71, "b": 10.049, "c": 19.612}, "sites": [["Nb", "16g", 0.125, 0.125, 0.2519], ["Sn", "16f", 0.125, 0.2922, 0.125], ["Bi", "16g", 0.125, 0.125, 0.5482]], "relaxed_in": "r²SCAN", "starting_structure": "a calculated one from the Alexandria database"}, "values": {"filled_shells": {"Nb 4d": {"electrons_per_atom": 4.4, "centre_eV": -2.36, "lower_mark_eV": -5.7, "upper_mark_eV": -0.7}, "Sn 5s": {"electrons_per_atom": 1.4, "centre_eV": -7.57, "lower_mark_eV": -8.9, "upper_mark_eV": -3.8}, "Sn 5p": {"electrons_per_atom": 2.5, "centre_eV": -3.01, "lower_mark_eV": -7.2, "upper_mark_eV": -0.9}, "Bi 6s": {"electrons_per_atom": 1.7, "centre_eV": -11.45, "lower_mark_eV": -12.9, "upper_mark_eV": -6.9}, "Bi 6p": {"electrons_per_atom": 3.1, "centre_eV": -3.38, "lower_mark_eV": -6.9, "upper_mark_eV": -1.3}}, "states_at_the_fermi_level_per_eV_per_atom": 0.39, "mean_states_per_eV_per_atom_in_ranges_from_the_fermi_level": {"−1.5 to 0 eV": 0.46, "−0.3 to 0 eV": 0.31, "0 to 0.3 eV": 0.47, "0 to 1.5 eV": 0.69}, "shares_at_the_fermi_level_percent": {"Nb 4d": 62, "Sn 5p": 20, "Bi 6p": 10, "Bi 6s": 3, "Sn 5s": 2, "the rest": 4}, "states_at_the_fermi_level_per_eV_per_atom_of_its_element": {"Nb 4d": 0.73, "Sn 5s": 0.024, "Sn 5p": 0.23, "Bi 6s": 0.031, "Bi 6p": 0.11}}, "ground_state": {"method": "r²SCAN", "program": "our DFT code", "energy_above_hull_meV_per_atom": 56, "magnetic_order": "none"}, "notes_on_the_results": {"notes": ["Within 1.5 eV of the Fermi level the density of states, per eV and atom and averaged over about 0.1 eV, is highest (0.84) at the upper end of that range. Within 1.5 eV of the Fermi level it is lowest (0.26) at −0.30 eV."]}, "run_times": {"this_property": ["Our DFT code, r²SCAN single point with density of states (12 atoms, 8×8×8 k-mesh, 14×14×14 k-mesh for the density of states): 76 s on 16 vCPUs (AMD EPYC)."]}}